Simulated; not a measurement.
{"formula": "Ca2YMg5", "space_group": "I4/mmm", "property": "plasma frequency and Fermi velocity", "method": {"name": "r²SCAN", "program": "The DFT code and BoltzTraP2 26.3.1", "known_error": "In our tests on 28 metals, its plasma frequencies missed the measured ones by 13% in the median and were mostly too high, most of all in the magnets Fe and FeSn, at 1.7 and 2.6 times the measured."}, "notes": ["BoltzTraP2 interpolated the bands from 244 irreducible k-points. The sums over the Fermi surface are at 300 K, without spin–orbit coupling. The plasma frequency is Drude's, unscreened. All electrons are taken to have one mean free path λ, which isn't calculated. Correlations that make electrons heavier are left out."], "values": {"plasma_frequency_eV": 4.04, "rms_fermi_velocity_1e5_m_per_s": 5.05, "resistivity_times_mean_free_path_1e-16_ohm_m2": 16.2, "lowest_plasma_frequency_eV": 3.91, "highest_plasma_frequency_eV": 4.29, "resistivity_times_mean_free_path_along_best_axis_1e-16_ohm_m2": 15.7, "resistivity_times_mean_free_path_along_worst_axis_1e-16_ohm_m2": 16.4}, "structure": {"cell": {"a": 5.358, "c": 15.521}, "sites": [["Ca", "4e", 0, 0, 0.254], ["Y", "2a", 0, 0, 0], ["Mg", "2b", 0, 0, 0.5], ["Mg", "8g", 0, 0.5, 0.1143]], "relaxed_in": "r²SCAN", "starting_structure": "a calculated one from the Alexandria database"}, "ground_state": {"method": "r²SCAN", "program": "dft", "energy_above_hull_meV_per_atom": 62, "magnetic_order": "none"}, "notes_on_the_results": {"notes": ["The plasma frequency is 3.91 eV in the ab plane and 4.29 along c, with a root mean square of 4.04. On their own k-mesh, these sums have 0.68 states per eV and atom at the Fermi level.", "The resistivity times λ is 16.4 × 10⁻¹⁶ Ω m² in the ab plane and 15.7 along c, with a harmonic mean of 16.2."]}, "run_times": {"this_property": ["r²SCAN single point with band energies, 2 runs (8 atoms, 243 k-points): 15 s (bands at 46 k-points) and 16 s (bands at 89 k-points) on 4 vCPUs (AMD EPYC).", "r²SCAN single point with band energies, 3 runs (8 atoms, 243 k-points): from 7 s (bands at 244 k-points) to 11 s (bands at 320 k-points) on 16 vCPUs (AMD EPYC), summing to 28 s.", "BoltzTraP2, band interpolation and Boltzmann transport, 3 runs (8 atoms, 4 bands): from 4 s (46 irreducible k-points) to 7 s (244 irreducible k-points) on 4 vCPUs (Intel Xeon), summing to 15 s.", "Together these used 11 vCPU-minutes."]}}